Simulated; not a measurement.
{"formula": "LiCuVO4", "space_group": "Imma", "property": "the electronic and static permittivities, Born charges and optical vibrations at Γ", "method": {"name": "the dielectric response, starting from the crystal as relaxed in PBE+U (U = 2.4 eV on V)", "program": "our DFT code", "run_in": "PBE+U", "as_run": ["Our DFT code calculated the response to a field and the vibrations at Γ by perturbation theory in PBE+U, for the relaxed crystal, in its magnetic order and averaged over that order's domains."], "by_quantity": ["birefringence: PBE+U, of the electrons alone, at long wavelengths; in size", "refractive index: PBE+U, of the electrons alone, at long wavelengths"], "in_general": "Perturbation theory gives the electronic permittivity and, except in most magnets, the Born charges. Where it can't take the ground state's functional, another stands in. Harmonic vibrations give the ions' part. Against measurements, r²SCAN's electronic permittivity was typically 5% off (HSE06's 2%), at worst 31% high or 66% low, and the top frequency 3%. Across 120 crystals, r²SCAN's static permittivity was typically 4% off below 20, and 21% above. Our DFT code gives the electrons' response and force constants. A repeat uses VASP. Our own scripts take slopes where runs give only forces or Berry phases, impose symmetry and sum rules, find the modes, and apply Gonze and Lee's formulas.", "caveats": ["In our tests r²SCAN's ε∞ was 7% above measurement in GaAs, but 29% in Cu₂O, whose band edge has d states."]}, "notes": ["Our DFT code calculated the response to a field and the vibrations at Γ by perturbation theory in PBE+U, for the relaxed crystal, in its magnetic order and averaged over that order's domains."], "caution": "Some of these results are doubtful; see the notes after them.", "values": {"electronic_permittivity": 6.53, "static_permittivity": 18.0, "refractive_index": 2.555, "birefringence": 0.692, "lowest_optical_vibration_at_Γ_in_cm⁻¹": 86, "highest_vibration_at_Γ_without_the_longitudinal_shift_in_cm⁻¹": 865, "highest_vibration_at_Γ_with_the_longitudinal_shift_in_cm⁻¹": 900}, "structure": {"cell": {"a": 5.665, "b": 5.761, "c": 9.228}, "sites": [["Li", "4c", 0.25, 0.25, 0.25], ["Cu", "4a", 0, 0, 0], ["V", "4e", 0, 0.25, 0.6174], ["O", "8h", 0, 0.0122, 0.7222], ["O", "8i", 0.236, 0.25, -0.0049]], "relaxed_in": "PBE+U (U = 2.4 eV on V)", "starting_structure": "a measured one from the Crystallography Open Database"}, "notes_on_the_results": {"notes": ["Electronic permittivity ε∞, with the ions held: 6.99 along a, 8.02 along b and 4.58 along c, with a mean of 6.53. Well below the gap and above the vibrations, the mean gives a refractive index of 2.555, and the birefringence is 0.692. In PBE+U, whose gaps are usually too narrow, the least direct gap is only 0.82 eV, so the index and the figures that follow from it may be too large. In our tests r²SCAN's ε∞ was 7% above measurement in GaAs, but 29% in Cu₂O, whose band edge has d states.", "Born charges in e, as means over directions: Li +1.37 (principal values +0.89, +1.51 and +1.70), Cu +2.00 (principal values +1.16, +2.24 and +2.60), V +3.92 (principal values +3.18, +3.30 and +5.28), O1 −1.62 (principal values −2.99, −0.93 and −0.93), O2 −2.03 (principal values −3.98, −1.32 and −0.78).", "Static permittivity, with the ions free and the cell held: 15.9 along a, 14.1 along b and 23.9 along c, with a mean of 18.0. Of the 11.4 that the ions add to the mean, 4.62 comes from the vibration at 120 cm⁻¹ (kinetic energy 45% Cu, 22% O, 19% Li and 14% V), 1.51 from that at 582 cm⁻¹ (68% O and 31% V) and 1.37 from that at 303 cm⁻¹ (89% Li). The lowest vibration that adds 0.1 or more is at 86 cm⁻¹ (89% Li), and adds 0.82. The polar vibrations' mean frequency, weighted by what each adds and taken over inverse squares, is 149 cm⁻¹.", "Optical vibrations at Γ, without the longitudinal shift, run from 86 to 865 cm⁻¹, and number 39. The lowest one's kinetic energy is 89% Li, and the highest one's 84% O and 16% V. With the field that a long polar wave brings, the highest frequency in any direction is 900 cm⁻¹, and that vibration's kinetic energy is 79% O and 20% V."], "on_the_method": {"caveats": ["In PBE+U, whose gaps are usually too narrow, the least direct gap is only 0.82 eV, so the index and the figures that follow from it may be too large."]}}, "run_times": {"this_calculation": ["Our DFT code, PBE+U DFPT Γ-point phonons, permittivity and Born charges with their ground state (28 atoms, 81 k-points, 288-point k-mesh for the field's response in a reduced basis, spin-polarised): 69 min on 32 vCPUs (AMD EPYC)."]}}